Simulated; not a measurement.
{"formula": "MgPd4Sn3", "space_group": "I4/mmm", "property": "Bader charges", "method": {"name": "r²SCAN, with Bader's analysis of the density", "program": "our DFT code", "known_error": "In our tests on over 100 crystals, our DFT code's and VASP's mean charges of an element differed by 0.01 e in the median, and by about 0.3 e at most, in perchlorates, where our DFT code's match a calculation with all the electrons."}, "notes": ["A Bader charge is not an oxidation state: in a salt it's usually smaller, and in an alloy it also counts how the atoms share the space.", "Our own script averages the atoms' charges, and gives any maximum of the density on a bond between two like atoms of a non-metal or metalloid to those atoms.", "Electrons between the atoms, as in an electride, count as an atom's unless the density has a maximum there.", "The values leave out spin–orbit coupling."], "values": {"mean_charges_e": {"Mg": 1.62, "Pd": -0.73, "Sn": 0.44}, "mean_basin_volumes_Å3": {"Mg": 5.6, "Pd": 19.8, "Sn": 18.7}}, "structure": {"cell": {"a": 4.626, "c": 13.143}, "sites": [["Mg", "2a", 0, 0, 0], ["Pd", "8g", 0, 0.5, 0.1187], ["Sn", "2b", 0, 0, 0.5], ["Sn", "4e", 0, 0, 0.2457]], "relaxed_in": "r²SCAN", "starting_structure": "a calculated one from the Alexandria database"}, "ground_state": {"method": "r²SCAN", "program": "our DFT code", "energy_above_hull_meV_per_atom": 93, "magnetic_order": "none"}, "run_times": {"this_property": ["Our DFT code, r²SCAN single point with Bader charges (8 atoms, 800 k-points): 15 s on 4 vCPUs (AMD EPYC)."]}}